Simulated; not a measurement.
{"formula": "KFe3Cl8", "space_group": "C2/m", "property": "electric field gradients and quadrupole couplings", "method": {"name": "r²SCAN+U+rVV10 (U = 2.5 eV on Fe)", "program": "dft", "known_error": "In our tests on 74 crystals, none a known magnet or with a U, 83 quadrupole couplings lay typically 10% from the measured ones, but small ones can be far off, and in four salts with nearly degenerate d orbitals Fe's Mössbauer splittings were mostly 1.6 to 3 times too large."}, "notes": ["The gradients are for atoms at rest. Vzz is the tensor's principal value of largest size. A coupling is the size of eQVzz/h, for the isotope's tabulated quadrupole moment Q (Stone, IAEA, INDC(NDS)-0833, 2021). A site's number counts its element's sites in the structure's order.", "The gradients are those of the magnetic state, whose order, uneven filling of the orbitals or slight distortion can give a site a gradient or an asymmetry that the structure's symmetry forbids. Where it makes a site's atoms differ, the largest is given. An NQR line leaves out the hyperfine field of that order, which would split it.", "The remaining notes are on the crystal's structure and ground state.", "r²SCAN+U+rVV10 can choose the wrong magnetic order, or give one to a crystal that really has none."], "caution": "Some of these results are doubtful; see the notes after them.", "values": {"sites": {"K": {"Vzz_1e21_V_per_m2": -1.74, "asymmetry": 0.05, "isotope": "39K", "quadrupole_coupling_size_MHz": 2.54, "highest_NQR_line_MHz": 1.27}, "Fe1": {"Vzz_1e21_V_per_m2": 18.3, "asymmetry": 0.29}, "Fe2": {"Vzz_1e21_V_per_m2": -8.4, "asymmetry": 0.17}, "Cl1": {"Vzz_1e21_V_per_m2": 10.1, "asymmetry": 0.88, "Vzz_axis": "at 27° to its shortest bond (to Fe)", "isotope": "35Cl", "quadrupole_coupling_size_MHz": 20.0, "highest_NQR_line_MHz": 11.2}, "Cl2": {"Vzz_1e21_V_per_m2": 9.14, "asymmetry": 0.01, "Vzz_axis": "towards a neighbouring Fe", "isotope": "35Cl", "quadrupole_coupling_size_MHz": 18.0, "highest_NQR_line_MHz": 9.02}, "Cl3": {"Vzz_1e21_V_per_m2": 9.33, "asymmetry": 0.45, "Vzz_axis": "at 20° to its shortest bond (to Fe)", "isotope": "35Cl", "quadrupole_coupling_size_MHz": 18.4, "highest_NQR_line_MHz": 9.52}}}, "structure": {"cell": {"a": 9.848, "b": 7.113, "c": 8.886, "beta": 97.12}, "sites": [["K", "2a", 0, 0, 0], ["Fe", "2c", 0, 0, 0.5], ["Fe", "4i", 0.386, 0, 0.7171], ["Cl", "4i", 0.2447, 0, 0.4947], ["Cl", "4i", 0.3127, 0, 0.9428], ["Cl", "8j", 0.0237, 0.2425, 0.7064]], "relaxed_in": "r²SCAN+U+rVV10 (U = 2.5 eV on Fe)", "starting_structure": "a calculated one from the Alexandria database"}, "ground_state": {"method": "r²SCAN+U+rVV10", "program": "dft", "energy_above_hull_meV_per_atom": 81, "magnetic_order": "ferrimagnetic", "kind_of_order_is_decided_in_this_method": false}, "notes_on_the_results": {"notes": ["By Löwdin's projections, Cl1's p orbital along the axis of Vzz holds 1.77 electrons, and the two across it 1.91 each on average; Cl2's p orbital along the axis of Vzz holds 1.77 electrons, and the two across it 1.92 each on average; Cl3's p orbital along the axis of Vzz holds 1.78 electrons, and the two across it 1.92 each on average. These counts move charge from anions to cations, so they compare only between sites with like neighbours, and to about 0.03 electron. In our tests an imbalance of under 0.2 electron followed the gradient poorly.", "At K, Fe1 and Fe2, a coarser mesh of k-points may change the gradient by up to a quarter, or by 0.04 × 10²¹ V/m² where it is small.", "Where the asymmetry is near 1, Vzz's sign and axis say little.", "The remaining notes are on the crystal's structure and ground state.", "The magnetic order is undecided, since the lowest states are too close to rank with confidence.", "The electrons with a U may settle in several states, and this is the lowest that a search found in this cell.", "The ground state's Fermi level lies about 0.1 eV above a gap of about 0.5 eV, with 1 electron between them for every 12 atoms, and about 0.1 eV below a gap of about 1.5 eV, with 1 hole between them for every 12 atoms.", "The crystal comes out as a metal with its U, which suits insulators: a U favours moments, and an order of charges or orbitals that would open a gap can be missed."]}, "run_times": {"this_property": ["r²SCAN+U+rVV10 single point with electric field gradients, 2 runs (12 atoms, spin-polarised): 1.8 min (648 k-points) and 2.3 min (300 k-points) on 16 vCPUs.", "r²SCAN+U+rVV10 single point (12 atoms, 324 k-points, spin-polarised): 65 s on 16 vCPUs (AMD EPYC).", "Together these used 84 vCPU-minutes."]}}